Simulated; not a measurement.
{"formula": "C6H7AuN4", "space_group": "P-1", "property": "Mössbauer parameters", "of": {"nucleus": "197Au"}, "method": {"name": "r²SCAN+rVV10", "program": "dft", "known_error": "Those of linear gold(I) were 11 to 38% too small, and those of square-planar gold(III) up to 1.9 mm/s off, most of all where the measured one is near zero."}, "notes": ["Spin–orbit coupling is left out, which can move the gradients at and beside Au. In our tests it moved some heavy elements' by next to nothing, and Bi's in Bi₂Se₃ by over half.", "The line was fitted to shifts from −1.47 to +2.45 mm/s, so one outside that range may be further off.", "The remaining notes are on the crystal's structure and ground state.", "In a crystal of molecules, the gap in r²SCAN+rVV10 was typically 35 to 45% narrower than by G₀W₀ in our tests."], "values": {"sites": {"Au": {"isomer_shift_mm_per_s": null, "quadrupole_splitting_mm_per_s": -9.95, "Vzz_1e21_V_per_m2": -93.8, "asymmetry": 0.02, "Vzz_axis": "towards a neighbouring C"}}}, "structure": {"cell": {"a": 6.76, "b": 6.616, "c": 10.153, "alpha": 100.02, "beta": 95.42, "gamma": 115.97}, "sites": [["Au", "2i", 0.229, 0.0844, 0.4301], ["C", "2i", 0.0021, 0.9247, 0.2606], ["C", "2i", 0.1738, 0.6275, 0.6542], ["C", "2i", 0.1508, 0.6987, 0.9027], ["C", "2i", 0.2874, 0.7341, 0.0209], ["C", "2i", 0.4591, 0.695, 0.8517], ["C", "2i", 0.4734, 0.2572, 0.5915], ["N", "2i", 0.1271, 0.1652, 0.8414], ["N", "2i", 0.2615, 0.6752, 0.7988], ["N", "2i", 0.3768, 0.6346, 0.3172], ["N", "2i", 0.4773, 0.7308, 0.9862], ["H", "2i", -0.0139, 0.6855, 0.8826], ["H", "2i", -0.0076, 0.5233, 0.6369], ["H", "2i", 0.2154, 0.7896, 0.6237], ["H", "2i", 0.2478, 0.5331, 0.5965], ["H", "2i", 0.2653, 0.757, 0.1251], ["H", "2i", 0.3807, 0.2398, 0.9472], ["H", "2i", 0.4218, 0.3239, 0.2062]], "relaxed_in": "r²SCAN+rVV10", "starting_structure": "a measured one from the Crystallography Open Database"}, "ground_state": {"method": "r²SCAN+rVV10", "program": "dft", "energy_above_hull_meV_per_atom": 246, "magnetic_order": "none"}, "notes_on_the_results": {"notes": ["The parameters are for atoms at rest. Velocities are for the γ ray of 77.3 keV. The splitting has the sign of eQVzz, for the ground level's tabulated quadrupole moment Q of +547 mb (Stone, IAEA, INDC(NDS)-0833, 2021).", "At Au the isomer shift comes out as +4.58 mm/s.", "By Löwdin's projections in the DFT code, Au's d orbitals hold 9.51 electrons, and dxy + dx²−y² − (dxz + dyz)/2 − dz² is +0.38, with z along the axis of Vzz. These counts move charge from anions to cations, so they compare only between sites with like neighbours, and to about 0.03 electron. A positive imbalance makes Vzz more positive, but uneven p orbitals, which aren't counted, often outweigh it.", "The isomer shift is against a source in Pt, from the density at the nucleus by a straight line that is fitted to the measured shifts of 12 sites. It misses those by nearly a fifth of their range, so the shift isn't given as a value.", "The remaining notes are on the crystal's structure and ground state.", "Its volume ends 9% smaller than in the measured structure from which it began. The calculation leaves out thermal and zero-point expansion."]}, "run_times": {"this_property": ["r²SCAN+rVV10 single point with electric field gradients (36 atoms, 120 k-points): 87 s on 4 vCPUs (Intel Xeon).", "r²SCAN+rVV10 single point (36 atoms, 120 k-points): 28 s on 16 vCPUs (AMD EPYC).", "Together these used 13 vCPU-minutes."]}}